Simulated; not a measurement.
{"formula": "EuClF", "space_group": "P4/nmm", "property": "band gap", "method": {"name": "HSE06, without phonons or spin–orbit coupling", "program": "our DFT code", "known_error": "In our tests on three rock-salt chalcogenides of divalent europium, HSE06's gap was 1 to 1.5 eV narrower than the measured one, and we have no test on its other compounds."}, "notes": ["The least direct gap is taken within one spin.", "With divalent europium this gap depends on the code: VASP's is usually about 0.3 eV narrower than our DFT code's.", "HSE06 with spin–orbit coupling isn't set up here for magnets.", "The remaining notes are on the crystal's structure and ground state.", "r²SCAN can make the volume of a compound of divalent Eu 5% too small.", "r²SCAN puts europium's filled 4f states too high, so the real gap may be much wider than r²SCAN's.", "r²SCAN can choose the wrong magnetic order, or give one to a crystal that really has none."], "caution": "The crystal's structure or ground state is in some doubt; see the notes after the results.", "structure": {"origin_choice": 2, "cell": {"a": 4.087, "c": 6.978}, "sites": [["Eu", "2c", 0.25, 0.25, 0.2053], ["Cl", "2c", 0.25, 0.25, 0.6456], ["F", "2a", 0.75, 0.25, 0]], "relaxed_in": "r²SCAN", "starting_structure": "a calculated one from the Materials Project"}, "values": {"band_gap_eV": 3.12, "gap_type": "indirect, but nearly direct", "valence_top_at": "A", "conduction_bottom_at": "Γ", "least_direct_gap_eV": 3.14, "least_direct_gap_at": "Γ", "band_gap_with_spin_orbit_eV": null}, "ground_state": {"method": "r²SCAN", "program": "our DFT code", "energy_above_hull_meV_per_atom": 0, "band_gap_eV": 1.07, "magnetic_order": "ferromagnetic", "kind_of_order_is_decided_in_this_method": false}, "notes_on_the_results": {"notes": ["Both edges belong to the majority spin.", "The remaining notes are on the crystal's structure and ground state.", "The magnetic order is undecided, since the lowest states are too close to rank with confidence.", "The gap depends on the order: in r²SCAN and on the same k-points, another state, with opposed spins and no net moment, has a gap that is 0.15 eV wider."]}, "run_times": {"this_property": ["Our DFT code, HSE06 single point with band energies (6 atoms, 75 k-points, bands at 5 k-points, spin-polarised): 18 s on 16 vCPUs (AMD EPYC)."]}}